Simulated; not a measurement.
{"material": "amorphous SiO₂/largely crystalline HfO₂ with an oxide layer of 50% Al and 50% Zr", "family": "dipole layers between amorphous silica and largely crystalline hafnia", "design": {"dopant": "Al", "codopant": "Zr", "share": 50}, "added_cations_1e14_per_cm2": {"Al": 3.63, "Zr": 3.63}, "method": "Learned potentials made this structure. NEP89 quenched the two films, and PET-MAD relaxed them, and then, with every mass set to 25 u, melted the middle of the stack at 5000 K, held it at 3200 K for 4.5 ps, cooled it to 1400 K in 9 ps and then to 100 K, and relaxed it. r²SCAN at 500 eV (PAW, Γ point, dipole correction) then relaxed it for up to 12 steps, towards 0.12 eV/Å. Atoms tagged 0 stayed where the potentials put them, and those tagged 2 moved as one body. The undoped stacks' and crystalline oxides' values were calculated beforehand in the DFT code, with the same PAW files. A threshold shift is the vacuum step of a blank, which is the same stack with a layer of HfO₂, less this stack's.", "check_against_measurements": "This method missed its check: for six elements, differences between mean shifts were 0.32 V off, where 0.25 was allowed and predicting no change gives 0.44. That supports a large change's direction, and not its size. The other quantities are unchecked. Measured with Al alone, in other stacks: +40 mV for each 10¹⁴/cm² (Suarez-Segovia et al., IEEE Electron Device Letters), and +0.12 V for 0.56 nm of its oxide (Zheng et al., IEEE Transactions on Electron Devices, 2022). No measured shift was compared for Zr.", "limits": "There is no silicon channel, gate metal or fixed charge, and the layer was put at the interface by hand. The potentials have no explicit long-range electrostatics. PET-MAD's energies favour large dipoles more than r²SCAN's do, so it probably exaggerates differences between layers. The slab's free faces can set its gap. The melt's height is fixed by an assumed volume for each oxide, which the added thickness mostly repeats.", "note": "This is one small glass. Its step scatters from glass to glass by 0.6 to 1.2 V, depending on the layer, so only the mean of many is a prediction. A state's shares are as the DFT code divides it among the atoms, and another division would give other shares.", "zero_of_the_shifts": "The blank only adds HfO₂ to HfO₂, which should shift nothing, yet its vacuum step lies 0.26 ± 0.05 V from that of the stack with no layer, for an unknown cause. So the zero of these shifts is unsure by about that much, and those from the blank were mostly more negative than the measured ones.", "threshold_shift_of_all_cells_V": {"mean": 0.092, "standard_error": 0.076, "cells": 128, "mean_from_the_stack_with_no_layer": 0.357}, "r2SCAN": {"vacuum_step_hafnia_less_silica_eV": -0.988, "slab_gap_eV": 3.953, "highest_filled_state_shares": {"Si": 0.01, "O": 0.95, "Hf": 0.03, "Al": 0.01, "Zr": 0.0}, "lowest_empty_state_shares": {"Si": 0.02, "O": 0.3, "Hf": 0.01, "Al": 0.01, "Zr": 0.66}, "threshold_shift_V": -1.033, "largest_force_left_eV_per_angstrom": 0.291, "dopants": {"Al": {"effective_coordination_number": 4.4, "oxygen_bond_angstrom": 1.819, "share_of_its_oxygens_on_Si": 0.56, "share_of_its_oxygens_on_Hf": 0.31}, "Zr": {"effective_coordination_number": 4.94, "oxygen_bond_angstrom": 2.054, "share_of_its_oxygens_on_Si": 0.56, "share_of_its_oxygens_on_Hf": 0.33}}, "Si_O_Si_bridges": 40, "oxygens_on_one_Si": 16, "O_O_bonds": 0}, "structure_from_the_learned_potentials": {"cell_angstrom": [10.5, 10.5, 29.0], "elements": "Si O O Si O O Si O O O O O O O O O O O Si Si O Si O O O O Si Si O O Si O O Si Si O Si O Si Si O O O O Si Si O O O O O O O Si Si O O O Si Si Si O O Si O O O Si O O O Si O Hf Hf O Hf O O O Hf O O Hf O O O O O O Hf Hf Hf O O O O Hf O Hf Hf O O Hf Hf O O Hf O Hf Hf O Hf O Hf O Hf O O O O O Hf O O Hf O O O Hf O O O O O O O O O O O Hf O Hf O Al Al O Zr O O Al Al O O Zr Zr O O O O O O O O Zr", "tags": "1101100101110010011011110110010001000101000001111001001000110110100010101112221221122122211212112222111212211222211211112211221211212112212211121111111111111111111111", "positions_angstrom": [[4.314, 9.729, 11.607], [3.509, 6.368, 10.116], [6.627, 9.704, 5.554], [1.65, 0.161, 11.92], [4.098, 0.092, 17.108], [6.718, 4.893, 7.748], [4.509, 2.993, 8.461], [5.906, 2.87, 9.228], [7.6, 8.615, 7.846], [2.318, 1.663, 12.04], [8.445, 4.334, 12.998], [9.145, 9.512, 9.876], [5.556, 5.339, 5.411], [1.045, 4.351, 6.071], [4.196, 9.755, 9.985], [8.348, 3.036, 8.411], [1.243, 9.675, 5.685], [7.368, 4.393, 10.547], [9.948, 6.512, 10.406], [0.204, 8.68, 6.461], [3.422, 6.014, 12.689], [8.343, 9.823, 14.859], [7.568, 6.917, 19.389], [0.559, 7.7, 10.336], [4.457, 6.346, 7.53], [0.631, 10.491, 13.16], [3.405, 5.201, 11.288], [7.862, 9.688, 6.631], [9.864, 2.401, 6.374], [10.383, 5.108, 9.776], [4.021, 10.445, 8.57], [7.293, 3.114, 5.963], [2.915, 6.08, 5.438], [0.702, 3.732, 9.929], [3.371, 5.82, 8.593], [4.822, 3.277, 6.881], [7.117, 3.914, 8.992], [1.047, 10.324, 10.432], [1.555, 5.878, 6.327], [7.068, 4.337, 12.167], [3.652, 4.265, 9.01], [3.831, 10.454, 5.45], [1.917, 5.953, 7.908], [3.85, 1.557, 8.66], [6.113, 4.17, 6.409], [0.867, 10.319, 14.789], [6.93, 8.429, 10.496], [9.448, 6.449, 11.979], [7.346, 0.58, 14.869], [1.891, 1.73, 6.303], [5.171, 9.845, 7.589], [2.004, 4.331, 10.974], [8.015, 0.734, 7.119], [0.844, 2.901, 6.808], [9.658, 5.37, 13.25], [9.223, 9.119, 5.953], [2.683, 10.059, 7.735], [0.941, 3.118, 8.421], [0.219, 9.162, 9.674], [8.048, 8.416, 9.37], [2.395, 0.167, 6.248], [4.902, 2.144, 14.852], [8.208, 9.116, 13.39], [8.362, 2.306, 6.94], [4.928, 0.643, 12.107], [4.749, 7.971, 5.531], [0.517, 7.113, 6.07], [4.431, 6.442, 5.916], [8.716, 6.933, 9.454], [0.293, 8.938, 8.068], [0.175, 2.765, 11.071], [5.069, 9.499, 5.99], [10.287, 7.239, 19.996], [5.866, 2.128, 19.35], [8.599, 3.198, 17.806], [3.604, 9.097, 21.77], [4.721, 7.349, 22.059], [6.086, 0.346, 23.531], [4.761, 5.15, 14.836], [3.602, 5.602, 21.77], [4.719, 0.348, 22.056], [2.073, 6.17, 15.287], [2.513, 2.119, 18.239], [7.385, 9.091, 23.16], [3.604, 2.1, 21.768], [5.8, 7.626, 14.303], [8.854, 5.595, 21.771], [6.13, 2.092, 21.573], [8.529, 0.342, 23.581], [10.291, 2.258, 17.655], [2.0, 7.552, 16.608], [2.136, 9.096, 23.163], [7.134, 8.781, 19.627], [3.28, 3.849, 23.583], [4.977, 2.718, 17.615], [8.768, 9.372, 18.855], [8.529, 3.84, 23.58], [4.719, 3.85, 22.056], [8.534, 7.343, 23.587], [7.381, 2.091, 23.157], [3.344, 1.698, 16.352], [1.778, 1.063, 15.32], [0.483, 4.517, 13.272], [2.133, 2.098, 23.158], [5.671, 4.338, 16.514], [0.837, 3.848, 23.532], [8.856, 9.091, 21.77], [0.795, 2.176, 19.342], [1.963, 5.847, 18.105], [9.973, 7.343, 22.062], [9.969, 3.843, 22.057], [0.884, 9.086, 21.579], [7.384, 5.592, 23.16], [4.004, 7.931, 16.897], [0.186, 9.007, 19.179], [3.285, 7.35, 23.589], [3.208, 4.155, 18.4], [6.951, 6.124, 16.543], [4.744, 3.888, 19.96], [4.977, 0.313, 19.834], [6.132, 9.089, 21.575], [6.092, 7.343, 23.533], [4.096, 9.298, 18.555], [6.933, 4.196, 18.552], [6.087, 3.846, 23.531], [2.133, 5.598, 23.162], [1.78, 3.984, 19.77], [0.88, 2.092, 21.575], [7.352, 3.228, 15.969], [0.377, 5.444, 19.274], [6.132, 5.593, 21.574], [2.117, 8.932, 18.511], [0.882, 5.592, 21.577], [9.803, 3.709, 19.82], [9.535, 5.163, 17.635], [3.28, 0.349, 23.581], [8.853, 2.09, 21.767], [0.102, 0.38, 19.937], [0.842, 7.342, 23.538], [0.838, 0.348, 23.532], [1.584, 8.975, 15.291], [5.996, 5.726, 19.492], [4.945, 7.527, 19.894], [9.97, 0.342, 22.057], [7.905, 8.589, 15.907], [2.924, 4.763, 14.82], [6.706, 2.15, 14.661], [2.817, 9.581, 12.187], [5.928, 7.824, 16.269], [4.501, 4.0, 11.511], [2.725, 3.463, 13.632], [1.348, 3.243, 12.405], [4.93, 6.304, 13.509], [4.739, 5.508, 17.889], [5.11, 8.466, 12.17], [4.312, 2.411, 12.778], [7.002, 7.945, 12.402], [3.177, 3.841, 16.342], [6.424, 3.016, 12.982], [9.82, 10.298, 15.311], [6.373, 5.826, 12.506], [9.401, 6.218, 14.618], [0.014, 7.772, 17.33], [6.111, 9.009, 17.967], [7.624, 1.698, 18.737], [9.013, 6.749, 16.452]]}, "structure_after_r2SCAN": {"cell_angstrom": [10.5, 10.5, 29.0], "elements": "Si O O Si O O Si O O O O O O O O O O O Si Si O Si O O O O Si Si O O Si O O Si Si O Si O Si Si O O O O Si Si O O O O O O O Si Si O O O Si Si Si O O Si O O O Si O O O Si O Hf Hf O Hf O O O Hf O O Hf O O O O O O Hf Hf Hf O O O O Hf O Hf Hf O O Hf Hf O O Hf O Hf Hf O Hf O Hf O Hf O O O O O Hf O O Hf O O O Hf O O O O O O O O O O O Hf O Hf O Al Al O Zr O O Al Al O O Zr Zr O O O O O O O O Zr", "tags": "1101100101110010011011110110010001000101000001111001001000110110100010101112221221122122211212112222111212211222211211112211221211212112212211121111111111111111111111", "positions_angstrom": [[4.155, 9.599, 11.585], [3.433, 6.377, 10.102], [6.627, 9.704, 5.554], [1.524, 0.144, 11.816], [3.664, 0.246, 16.832], [6.718, 4.893, 7.748], [4.509, 2.993, 8.461], [5.911, 2.86, 9.216], [7.6, 8.615, 7.846], [2.181, 1.643, 11.914], [8.251, 4.364, 13.013], [9.092, 9.57, 9.849], [5.556, 5.339, 5.411], [1.045, 4.351, 6.071], [4.087, 9.725, 9.968], [8.348, 3.036, 8.411], [1.243, 9.675, 5.685], [7.334, 4.426, 10.522], [9.779, 6.525, 10.42], [0.204, 8.68, 6.461], [3.164, 5.989, 12.618], [8.073, 9.946, 14.717], [7.06, 7.126, 19.274], [0.405, 7.688, 10.311], [4.457, 6.346, 7.53], [0.376, 10.515, 12.933], [3.239, 5.17, 11.216], [7.862, 9.688, 6.631], [9.864, 2.401, 6.374], [10.186, 5.155, 9.673], [4.021, 10.445, 8.57], [7.293, 3.114, 5.963], [2.915, 6.08, 5.438], [0.541, 3.783, 9.87], [3.371, 5.82, 8.593], [4.822, 3.277, 6.881], [7.117, 3.914, 8.992], [1.021, 10.32, 10.305], [1.555, 5.878, 6.327], [6.913, 4.384, 12.119], [3.652, 4.265, 9.01], [3.831, 10.454, 5.45], [1.917, 5.953, 7.908], [3.85, 1.557, 8.66], [6.113, 4.17, 6.409], [0.565, 10.438, 14.571], [6.735, 8.805, 10.478], [9.375, 6.422, 12.004], [7.057, 0.679, 14.709], [1.891, 1.73, 6.303], [5.171, 9.845, 7.589], [1.822, 4.363, 10.879], [8.015, 0.734, 7.119], [0.844, 2.901, 6.808], [9.504, 5.348, 13.27], [9.223, 9.119, 5.953], [2.683, 10.059, 7.735], [0.941, 3.118, 8.421], [0.14, 9.159, 9.646], [7.899, 8.562, 9.42], [2.395, 0.167, 6.248], [4.66, 2.231, 14.666], [8.056, 9.213, 13.247], [8.362, 2.306, 6.94], [4.789, 0.481, 12.151], [4.749, 7.971, 5.531], [0.517, 7.113, 6.07], [4.431, 6.442, 5.916], [8.414, 7.033, 9.706], [0.293, 8.938, 8.068], [-0.012, 2.818, 11.003], [5.069, 9.499, 5.99], [9.797, 7.386, 19.716], [5.368, 2.301, 19.1], [8.137, 3.349, 17.665], [3.018, 9.245, 21.478], [4.135, 7.496, 21.767], [5.5, 0.494, 23.239], [4.532, 5.469, 14.634], [3.016, 5.75, 21.479], [4.133, 0.495, 21.764], [1.785, 6.314, 15.014], [2.019, 2.316, 17.871], [6.799, 9.239, 22.868], [3.018, 2.247, 21.477], [5.774, 7.796, 14.076], [8.268, 5.742, 21.479], [5.544, 2.239, 21.281], [7.943, 0.489, 23.29], [9.796, 2.383, 17.399], [1.632, 7.645, 16.361], [1.55, 9.244, 22.872], [6.731, 9.002, 19.4], [2.694, 3.997, 23.291], [4.534, 2.852, 17.359], [8.352, 9.472, 18.553], [7.943, 3.988, 23.288], [4.132, 3.998, 21.765], [7.948, 7.491, 23.296], [6.795, 2.239, 22.865], [2.987, 1.875, 16.068], [1.441, 1.232, 15.003], [0.312, 4.458, 13.273], [1.547, 2.246, 22.867], [5.248, 4.508, 16.301], [0.251, 3.996, 23.241], [8.269, 9.239, 21.478], [0.332, 2.313, 19.05], [1.491, 5.981, 17.84], [9.387, 7.491, 21.77], [9.383, 3.991, 21.765], [0.298, 9.234, 21.288], [6.798, 5.74, 22.868], [3.627, 8.083, 16.618], [-0.225, 9.148, 18.922], [2.699, 7.498, 23.298], [2.734, 4.308, 18.103], [6.53, 6.341, 16.473], [4.196, 4.051, 19.68], [4.424, 0.494, 19.562], [5.546, 9.237, 21.284], [5.506, 7.491, 23.241], [3.658, 9.452, 18.295], [6.433, 4.338, 18.365], [5.501, 3.994, 23.239], [1.547, 5.746, 22.871], [1.309, 4.11, 19.5], [0.294, 2.239, 21.283], [6.981, 3.394, 15.822], [-0.07, 5.584, 19.052], [5.545, 5.741, 21.283], [1.701, 9.067, 18.268], [0.296, 5.74, 21.285], [9.317, 3.831, 19.568], [9.07, 5.311, 17.479], [2.693, 0.497, 23.289], [8.267, 2.238, 21.475], [-0.378, 0.527, 19.644], [0.256, 7.49, 23.246], [0.252, 0.496, 23.24], [1.286, 9.11, 15.077], [5.491, 5.923, 19.225], [4.365, 7.668, 19.602], [9.383, 0.49, 21.766], [7.595, 8.75, 15.758], [2.718, 4.987, 14.44], [6.463, 2.263, 14.539], [2.642, 9.527, 12.154], [5.557, 8.025, 16.052], [4.349, 4.003, 11.418], [2.605, 3.493, 13.434], [1.172, 3.213, 12.332], [4.725, 6.583, 13.224], [4.261, 5.658, 17.631], [4.824, 8.177, 11.993], [4.151, 2.362, 12.634], [6.932, 7.982, 12.272], [2.927, 4.044, 16.008], [6.237, 3.051, 12.854], [9.542, 10.458, 15.132], [6.213, 5.879, 12.361], [9.178, 6.251, 14.575], [-0.36, 7.925, 17.079], [5.7, 9.182, 17.738], [7.144, 1.835, 18.574], [8.614, 6.906, 16.325]]}, "run_times": ["melt and quench of 2 cells with the learned potential PET-MAD, 64 runs (166 atoms): 2,160 to 4,729 s each on 4 vCPUs (Intel Xeon).", "r²SCAN relaxation, 128 runs (166 atoms): 83 to 837 s each on 16 vCPUs (AMD EPYC, Intel Xeon).", "HSE06 single point, 4 runs (166 atoms): 379 to 714 s each on 16 vCPUs (AMD EPYC, Intel Xeon)."]}